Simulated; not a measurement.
{"series": "On amorphous AlF₃, MCl₄ hands one Cl to one Al atom, and leaves with one of the surface's halogen atoms", "what_changes": "the central atom M", "about": "These values are gathered from the members' own records, and the series may have further members that aren't given here. A pair of members is compared in the methods that have both. The methods disagree on it if two put it in opposite orders, each by more than any stated margin, and it's otherwise too close to tell if one is within that margin. Signs are counted likewise. A percentage is null where the mean size is within the margin. Agreement between methods doesn't show that they're right.", "quantities": [{"quantity": "the barrier from the lowest earlier minimum on the surface to the saddle, in eV", "methods_and_checks": ["A model of a step in thermal atomic layer etching. Materials and reagents are varied systematically, so this pair needn't be a known or workable etch. A star marks what is bound to the surface. Each gas is the one written molecule, though some would condense or form dimers, as those of Al and Ga do strongly. Plane-wave PAW DFT on slabs in the DFT code, with no zero-point terms. A learned potential proposed the structures, r²SCAN+rVV10 converged them, and any other method is a single point on those. This sort missed our check against the temperatures at which chlorosilanes begin to exchange Cl for F on fluoride powders, which tests only an order. Over 14 cases, the path's highest point over the free reagent in r²SCAN+rVV10 put 16 of 22 like pairs (73%) in the measured order, where the mark was 75% and chance gives 50%. No other reagent or sort of surface was tested. Si(CH₃)₄, which doesn't react, lay above SiCl₄ on 5 of the 5 fluorides that have both values, where the mark was 5 of 6. No single step's measured barrier was found. RPBE has no dispersion term, so can put a state that dispersion binds, as it does a large adsorbed molecule, far too high. The methods' agreement is therefore also counted without it. A search with twice the effort and another seed led DFT to a highest saddle or a product over 0.1 eV lower in 8 of 28 repeated cases (by up to 1.19 eV), and to another sort of outcome in 3. On bare oxides alone, it found a lower one in 4 of 7. "], "members": [{"member": "Si", "note": "F* + SiCl₄ → Cl* + SiFCl₃. Si goes to a terminal F of the same Al atom. No path was converged up to one of its minima, so a higher saddle may lie there. Its own record lists a doubt. It counts from the gas bound at another site.", "r²SCAN+rVV10": 1.1, "HSE06-D3(BJ)": 1.15, "rev-vdW-DF2": 1.04, "RPBE": 0.96, "ωB97M-V": 1.1}, {"member": "Ti", "note": "F* + TiCl₄ → Cl* + TiFCl₃. Ti goes to a terminal F of the same Al atom. In r²SCAN+rVV10 this path's own products lie 0.2 eV above the saddle. Its own record lists a doubt. It counts from the gas bound at another site.", "r²SCAN+rVV10": 0.75, "HSE06-D3(BJ)": 0.78, "rev-vdW-DF2": 0.71, "RPBE": 0.53, "ωB97M-V": 0.7}], "agreement": {"margin": 0.03, "all methods but RPBE": {"on_each_member's_sign": {"agree": 2, "disagree": 0}, "on_each_pair's_order": {"agree": 1, "disagree": 0}}, "all methods": {"on_each_member's_sign": {"agree": 2, "disagree": 0}, "on_each_pair's_order": {"agree": 1, "disagree": 0}}, "HSE06-D3(BJ) against r²SCAN+rVV10": {"on_each_member's_sign": {"agree": 2, "disagree": 0}, "on_each_pair's_order": {"agree": 1, "disagree": 0}, "mean_difference": 0.04, "mean_absolute_difference_as_percent_of_the_mean_size": 4.3, "mean_absolute_difference_in_changes_between_members_as_percent_of_their_mean_size": 5.7}, "rev-vdW-DF2 against r²SCAN+rVV10": {"on_each_member's_sign": {"agree": 2, "disagree": 0}, "on_each_pair's_order": {"agree": 1, "disagree": 0}, "mean_difference": -0.05, "mean_absolute_difference_as_percent_of_the_mean_size": 5.4, "mean_absolute_difference_in_changes_between_members_as_percent_of_their_mean_size": 5.7}, "ωB97M-V against r²SCAN+rVV10": {"on_each_member's_sign": {"agree": 2, "disagree": 0}, "on_each_pair's_order": {"agree": 1, "disagree": 0}, "mean_difference": -0.025, "mean_absolute_difference_as_percent_of_the_mean_size": 2.7, "mean_absolute_difference_in_changes_between_members_as_percent_of_their_mean_size": 14.3}, "RPBE against r²SCAN+rVV10": {"on_each_member's_sign": {"agree": 2, "disagree": 0}, "on_each_pair's_order": {"agree": 1, "disagree": 0}, "mean_difference": -0.18, "mean_absolute_difference_as_percent_of_the_mean_size": 19.5, "mean_absolute_difference_in_changes_between_members_as_percent_of_their_mean_size": 22.9}}}, {"quantity": "the largest rise on the whole way from the reactants to the products, any desorption included, in eV", "methods_and_checks": ["A model of a step in thermal atomic layer etching. Materials and reagents are varied systematically, so this pair needn't be a known or workable etch. A star marks what is bound to the surface. Each gas is the one written molecule, though some would condense or form dimers, as those of Al and Ga do strongly. Plane-wave PAW DFT on slabs in the DFT code, with no zero-point terms. A learned potential proposed the structures, r²SCAN+rVV10 converged them, and any other method is a single point on those. This sort missed our check against the temperatures at which chlorosilanes begin to exchange Cl for F on fluoride powders, which tests only an order. Over 14 cases, the path's highest point over the free reagent in r²SCAN+rVV10 put 16 of 22 like pairs (73%) in the measured order, where the mark was 75% and chance gives 50%. No other reagent or sort of surface was tested. Si(CH₃)₄, which doesn't react, lay above SiCl₄ on 5 of the 5 fluorides that have both values, where the mark was 5 of 6. No single step's measured barrier was found. RPBE has no dispersion term, so can put a state that dispersion binds, as it does a large adsorbed molecule, far too high. The methods' agreement is therefore also counted without it. A search with twice the effort and another seed led DFT to a highest saddle or a product over 0.1 eV lower in 8 of 28 repeated cases (by up to 1.19 eV), and to another sort of outcome in 3. On bare oxides alone, it found a lower one in 4 of 7. "], "members": [{"member": "Si", "note": "F* + SiCl₄ → Cl* + SiFCl₃. Si goes to a terminal F of the same Al atom. No path was converged up to one of its minima, so a higher saddle may lie there. Its own record lists a doubt. It counts from the gas bound at another site.", "r²SCAN+rVV10": 1.1, "HSE06-D3(BJ)": 1.15, "rev-vdW-DF2": 1.04, "RPBE": 1.14, "ωB97M-V": 1.1}, {"member": "Ti", "note": "F* + TiCl₄ → Cl* + TiFCl₃. Ti goes to a terminal F of the same Al atom. In r²SCAN+rVV10 this path's own products lie 0.2 eV above the saddle. Its own record lists a doubt.", "r²SCAN+rVV10": 1.13, "HSE06-D3(BJ)": 0.97, "rev-vdW-DF2": 0.77, "RPBE": 0.62, "ωB97M-V": 1.04}], "agreement": {"margin": 0.03, "all methods but RPBE": {"on_each_member's_sign": {"agree": 2, "disagree": 0}, "on_each_pair's_order": {"agree": 0, "disagree": 0, "too_close_to_tell": 1}}, "all methods": {"on_each_member's_sign": {"agree": 2, "disagree": 0}, "on_each_pair's_order": {"agree": 0, "disagree": 0, "too_close_to_tell": 1}}, "HSE06-D3(BJ) against r²SCAN+rVV10": {"on_each_member's_sign": {"agree": 2, "disagree": 0}, "on_each_pair's_order": {"agree": 0, "disagree": 0, "too_close_to_tell": 1}, "mean_difference": -0.055, "mean_absolute_difference_as_percent_of_the_mean_size": 9.4, "mean_absolute_difference_in_changes_between_members_as_percent_of_their_mean_size": null}, "rev-vdW-DF2 against r²SCAN+rVV10": {"on_each_member's_sign": {"agree": 2, "disagree": 0}, "on_each_pair's_order": {"agree": 0, "disagree": 0, "too_close_to_tell": 1}, "mean_difference": -0.21, "mean_absolute_difference_as_percent_of_the_mean_size": 18.8, "mean_absolute_difference_in_changes_between_members_as_percent_of_their_mean_size": null}, "ωB97M-V against r²SCAN+rVV10": {"on_each_member's_sign": {"agree": 2, "disagree": 0}, "on_each_pair's_order": {"agree": 0, "disagree": 0, "too_close_to_tell": 1}, "mean_difference": -0.045, "mean_absolute_difference_as_percent_of_the_mean_size": 4.0, "mean_absolute_difference_in_changes_between_members_as_percent_of_their_mean_size": null}, "RPBE against r²SCAN+rVV10": {"on_each_member's_sign": {"agree": 2, "disagree": 0}, "on_each_pair's_order": {"agree": 0, "disagree": 0, "too_close_to_tell": 1}, "mean_difference": -0.235, "mean_absolute_difference_as_percent_of_the_mean_size": 24.7, "mean_absolute_difference_in_changes_between_members_as_percent_of_their_mean_size": null}}}, {"quantity": "the saddle's energy from the gas, in eV", "methods_and_checks": ["A model of a step in thermal atomic layer etching. Materials and reagents are varied systematically, so this pair needn't be a known or workable etch. A star marks what is bound to the surface. Each gas is the one written molecule, though some would condense or form dimers, as those of Al and Ga do strongly. Plane-wave PAW DFT on slabs in the DFT code, with no zero-point terms. A learned potential proposed the structures, r²SCAN+rVV10 converged them, and any other method is a single point on those. This sort missed our check against the temperatures at which chlorosilanes begin to exchange Cl for F on fluoride powders, which tests only an order. Over 14 cases, the path's highest point over the free reagent in r²SCAN+rVV10 put 16 of 22 like pairs (73%) in the measured order, where the mark was 75% and chance gives 50%. No other reagent or sort of surface was tested. Si(CH₃)₄, which doesn't react, lay above SiCl₄ on 5 of the 5 fluorides that have both values, where the mark was 5 of 6. No single step's measured barrier was found. RPBE has no dispersion term, so can put a state that dispersion binds, as it does a large adsorbed molecule, far too high. The methods' agreement is therefore also counted without it. A search with twice the effort and another seed led DFT to a highest saddle or a product over 0.1 eV lower in 8 of 28 repeated cases (by up to 1.19 eV), and to another sort of outcome in 3. On bare oxides alone, it found a lower one in 4 of 7. "], "members": [{"member": "Si", "note": "F* + SiCl₄ → Cl* + SiFCl₃. Si goes to a terminal F of the same Al atom. No path was converged up to one of its minima, so a higher saddle may lie there. Its own record lists a doubt.", "r²SCAN+rVV10": 0.36, "HSE06-D3(BJ)": 0.41, "rev-vdW-DF2": 0.46, "RPBE": 1.14, "ωB97M-V": 0.38}, {"member": "Ti", "note": "F* + TiCl₄ → Cl* + TiFCl₃. Ti goes to a terminal F of the same Al atom. In r²SCAN+rVV10 this path's own products lie 0.2 eV above the saddle. Its own record lists a doubt.", "r²SCAN+rVV10": -0.07, "HSE06-D3(BJ)": -0.08, "rev-vdW-DF2": 0.06, "RPBE": 0.62, "ωB97M-V": -0.1}], "agreement": {"margin": 0.03, "all methods but RPBE": {"on_each_member's_sign": {"agree": 1, "disagree": 1}, "on_each_pair's_order": {"agree": 1, "disagree": 0}}, "all methods": {"on_each_member's_sign": {"agree": 1, "disagree": 1}, "on_each_pair's_order": {"agree": 1, "disagree": 0}}, "HSE06-D3(BJ) against r²SCAN+rVV10": {"on_each_member's_sign": {"agree": 2, "disagree": 0}, "on_each_pair's_order": {"agree": 1, "disagree": 0}, "mean_difference": 0.02, "mean_absolute_difference_as_percent_of_the_mean_size": 14.0, "mean_absolute_difference_in_changes_between_members_as_percent_of_their_mean_size": 14.0}, "rev-vdW-DF2 against r²SCAN+rVV10": {"on_each_member's_sign": {"agree": 1, "disagree": 1}, "on_each_pair's_order": {"agree": 1, "disagree": 0}, "mean_difference": 0.115, "mean_absolute_difference_as_percent_of_the_mean_size": 53.5, "mean_absolute_difference_in_changes_between_members_as_percent_of_their_mean_size": 7.0}, "ωB97M-V against r²SCAN+rVV10": {"on_each_member's_sign": {"agree": 2, "disagree": 0}, "on_each_pair's_order": {"agree": 1, "disagree": 0}, "mean_difference": -0.005, "mean_absolute_difference_as_percent_of_the_mean_size": 11.6, "mean_absolute_difference_in_changes_between_members_as_percent_of_their_mean_size": 11.6}, "RPBE against r²SCAN+rVV10": {"on_each_member's_sign": {"agree": 1, "disagree": 1}, "on_each_pair's_order": {"agree": 1, "disagree": 0}, "mean_difference": 0.735, "mean_absolute_difference_as_percent_of_the_mean_size": 341.9, "mean_absolute_difference_in_changes_between_members_as_percent_of_their_mean_size": 20.9}}}, {"quantity": "the adsorption energy, in eV", "methods_and_checks": ["A model of a step in thermal atomic layer etching. Materials and reagents are varied systematically, so this pair needn't be a known or workable etch. A star marks what is bound to the surface. Each gas is the one written molecule, though some would condense or form dimers, as those of Al and Ga do strongly. Plane-wave PAW DFT on slabs in the DFT code, with no zero-point terms. A learned potential proposed the structures, r²SCAN+rVV10 converged them, and any other method is a single point on those. This sort missed our check against the temperatures at which chlorosilanes begin to exchange Cl for F on fluoride powders, which tests only an order. Over 14 cases, the path's highest point over the free reagent in r²SCAN+rVV10 put 16 of 22 like pairs (73%) in the measured order, where the mark was 75% and chance gives 50%. No other reagent or sort of surface was tested. Si(CH₃)₄, which doesn't react, lay above SiCl₄ on 5 of the 5 fluorides that have both values, where the mark was 5 of 6. No single step's measured barrier was found. RPBE has no dispersion term, so can put a state that dispersion binds, as it does a large adsorbed molecule, far too high. The methods' agreement is therefore also counted without it. A search with twice the effort and another seed led DFT to a highest saddle or a product over 0.1 eV lower in 8 of 28 repeated cases (by up to 1.19 eV), and to another sort of outcome in 3. On bare oxides alone, it found a lower one in 4 of 7. "], "members": [{"member": "Si", "note": "F* + SiCl₄ → Cl* + SiFCl₃. Its own record lists a doubt.", "r²SCAN+rVV10": -0.74, "HSE06-D3(BJ)": -0.74, "rev-vdW-DF2": -0.58, "RPBE": 0.19, "ωB97M-V": -0.71}, {"member": "Ti", "note": "F* + TiCl₄ → Cl* + TiFCl₃. Its own record lists a doubt.", "r²SCAN+rVV10": -0.82, "HSE06-D3(BJ)": -0.85, "rev-vdW-DF2": -0.65, "RPBE": 0.09, "ωB97M-V": -0.8}], "agreement": {"margin": 0.03, "all methods but RPBE": {"on_each_member's_sign": {"agree": 2, "disagree": 0}, "on_each_pair's_order": {"agree": 1, "disagree": 0}}, "all methods": {"on_each_member's_sign": {"agree": 0, "disagree": 2}, "on_each_pair's_order": {"agree": 1, "disagree": 0}}, "HSE06-D3(BJ) against r²SCAN+rVV10": {"on_each_member's_sign": {"agree": 2, "disagree": 0}, "on_each_pair's_order": {"agree": 1, "disagree": 0}, "mean_difference": -0.015, "mean_absolute_difference_as_percent_of_the_mean_size": 1.9, "mean_absolute_difference_in_changes_between_members_as_percent_of_their_mean_size": 37.5}, "rev-vdW-DF2 against r²SCAN+rVV10": {"on_each_member's_sign": {"agree": 2, "disagree": 0}, "on_each_pair's_order": {"agree": 1, "disagree": 0}, "mean_difference": 0.165, "mean_absolute_difference_as_percent_of_the_mean_size": 21.2, "mean_absolute_difference_in_changes_between_members_as_percent_of_their_mean_size": 12.5}, "ωB97M-V against r²SCAN+rVV10": {"on_each_member's_sign": {"agree": 2, "disagree": 0}, "on_each_pair's_order": {"agree": 1, "disagree": 0}, "mean_difference": 0.025, "mean_absolute_difference_as_percent_of_the_mean_size": 3.2, "mean_absolute_difference_in_changes_between_members_as_percent_of_their_mean_size": 12.5}, "RPBE against r²SCAN+rVV10": {"on_each_member's_sign": {"agree": 0, "disagree": 2}, "on_each_pair's_order": {"agree": 1, "disagree": 0}, "mean_difference": 0.92, "mean_absolute_difference_as_percent_of_the_mean_size": 117.9, "mean_absolute_difference_in_changes_between_members_as_percent_of_their_mean_size": 25.0}}}, {"quantity": "the reaction energy, in eV", "methods_and_checks": ["A model of a step in thermal atomic layer etching. Materials and reagents are varied systematically, so this pair needn't be a known or workable etch. A star marks what is bound to the surface. Each gas is the one written molecule, though some would condense or form dimers, as those of Al and Ga do strongly. Plane-wave PAW DFT on slabs in the DFT code, with no zero-point terms. A learned potential proposed the structures, r²SCAN+rVV10 converged them, and any other method is a single point on those. This sort missed our check against the temperatures at which chlorosilanes begin to exchange Cl for F on fluoride powders, which tests only an order. Over 14 cases, the path's highest point over the free reagent in r²SCAN+rVV10 put 16 of 22 like pairs (73%) in the measured order, where the mark was 75% and chance gives 50%. No other reagent or sort of surface was tested. Si(CH₃)₄, which doesn't react, lay above SiCl₄ on 5 of the 5 fluorides that have both values, where the mark was 5 of 6. No single step's measured barrier was found. RPBE has no dispersion term, so can put a state that dispersion binds, as it does a large adsorbed molecule, far too high. The methods' agreement is therefore also counted without it. A search with twice the effort and another seed led DFT to a highest saddle or a product over 0.1 eV lower in 8 of 28 repeated cases (by up to 1.19 eV), and to another sort of outcome in 3. On bare oxides alone, it found a lower one in 4 of 7. "], "members": [{"member": "Si", "note": "F* + SiCl₄ → Cl* + SiFCl₃. Its own record lists a doubt.", "r²SCAN+rVV10": -0.22, "HSE06-D3(BJ)": -0.2, "rev-vdW-DF2": -0.16, "RPBE": -0.14, "ωB97M-V": -0.23}, {"member": "Ti", "note": "F* + TiCl₄ → Cl* + TiFCl₃. Its own record lists a doubt.", "r²SCAN+rVV10": 0.11, "HSE06-D3(BJ)": 0.09, "rev-vdW-DF2": 0.12, "RPBE": 0.08, "ωB97M-V": 0.06}], "agreement": {"margin": 0.03, "all methods but RPBE": {"on_each_member's_sign": {"agree": 2, "disagree": 0}, "on_each_pair's_order": {"agree": 1, "disagree": 0}}, "all methods": {"on_each_member's_sign": {"agree": 2, "disagree": 0}, "on_each_pair's_order": {"agree": 1, "disagree": 0}}, "HSE06-D3(BJ) against r²SCAN+rVV10": {"on_each_member's_sign": {"agree": 2, "disagree": 0}, "on_each_pair's_order": {"agree": 1, "disagree": 0}, "mean_difference": 0.0, "mean_absolute_difference_as_percent_of_the_mean_size": 12.1, "mean_absolute_difference_in_changes_between_members_as_percent_of_their_mean_size": 12.1}, "rev-vdW-DF2 against r²SCAN+rVV10": {"on_each_member's_sign": {"agree": 2, "disagree": 0}, "on_each_pair's_order": {"agree": 1, "disagree": 0}, "mean_difference": 0.035, "mean_absolute_difference_as_percent_of_the_mean_size": 21.2, "mean_absolute_difference_in_changes_between_members_as_percent_of_their_mean_size": 15.2}, "ωB97M-V against r²SCAN+rVV10": {"on_each_member's_sign": {"agree": 2, "disagree": 0}, "on_each_pair's_order": {"agree": 1, "disagree": 0}, "mean_difference": -0.03, "mean_absolute_difference_as_percent_of_the_mean_size": 18.2, "mean_absolute_difference_in_changes_between_members_as_percent_of_their_mean_size": 12.1}, "RPBE against r²SCAN+rVV10": {"on_each_member's_sign": {"agree": 2, "disagree": 0}, "on_each_pair's_order": {"agree": 1, "disagree": 0}, "mean_difference": 0.025, "mean_absolute_difference_as_percent_of_the_mean_size": 33.3, "mean_absolute_difference_in_changes_between_members_as_percent_of_their_mean_size": 33.3}}}]}